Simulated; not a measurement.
{"formula": "BiAuO3", "space_group": "Pbcm", "property": "barrier to an ion's migration", "of": {"ion": "Bi", "charge": 3, "mechanism": "vacancy", "path": "the easiest"}, "method": {"name": "HSE06 in a supercell, on paths from nudged elastic bands in the learned potential PET-MAD", "program": "The DFT code, with UPET 0.3.1 and ASE 3.30 for the paths", "known_error": "In our tests on 21 barriers of charged defects in insulators, nearly all of them vacancies, HSE06 missed the measured one by 0.16 eV on average and was too low in 17, where r²SCAN missed by 0.13 eV; none of those had a charge of over 2, for which supercells err more."}, "notes": ["The barrier is the least energy, above the lowest form of one isolated vacancy, at which the hops that were found join into an endless path. The energy to make the vacancy, its binding to other defects, and zero-point motion are left out.", "The potential's own figures and the size corrections come from structures that the learned potential PET-MAD relaxed and DFT didn't. The potential was trained on r²SCAN, and has no notion of charge.", "Each energy has its own size correction, for the strain between the defect and its periodic copies, which the potential finds in a cell of 320 atoms. By a sum over point charges, the charge's interaction with its copies makes the barrier too high by about 2.7 eV divided by the static permittivity, which wasn't calculated.", "HSE06 samples the supercell's whole zone with one special k-point.", "The search follows a limited number of forms and hops, and can miss a lower path.", "Fixed settings of the search for hops, unless a run says otherwise: BFGS relaxes the defect's forms to 0.015 eV/Å or for 150 steps, whichever comes first. Each hop is first relaxed halfway along, in up to 5 of the roomiest ways past the atoms in between. Only hops that may bear on a barrier, and a few more, get a band, by one of those ways. Another way gets one only if its middle lies below that band's top, so a lower way can be missed. A band starts with 5 to 9 images between its ends, and has springs of 1 eV/Å² and the improved tangent. FIRE moves it to 0.3 eV/Å or for 25 steps, and then, with its top image climbing and looser limits for the others, to 0.04 eV/Å or for 80 steps. A band that passes a resting place is split there. A top image that hasn't settled is then moved on its own, by BFGS. A hop is given up if its ends relax to other places, if over 0.12 eV/Å is left on its top image, or if an atom jumps over 2.2 Å between images. In a larger cell BFGS relaxes each form and saddle to 0.01 eV/Å or for 110 steps, with a saddle kept from moving along its unstable mode, or along its band if none is found. It counts as lost there if its fastest atom's distance to one of its 4 nearest neighbours changes by over 0.3 Å. Any band still running 120 minutes into the search is stopped, and so is any relaxation at 180 minutes.", "Fixed settings of the denser bands in PET-MAD: up to 12 hops that still have no saddle, and may decide the easiest path or the barrier that was asked for, get such bands from two starts, and keep the lower. Those have 7 to 35 images between their ends, whatever number the run has set, and springs of 5 eV/Å². FIRE moves them whole for up to 250 steps, and only then do their top images climb, by BFGS. They are given up 220 minutes into the search, and in this potential the search's other two limits on time are 180 minutes longer than usual.", "Fixed settings of DFT's correction of a hop: it takes up to 10 quasi-Newton steps, which start from the potential's force constants and move no atom over 0.2 Å. They end once the next is predicted to change the energy by under 0.02 eV, or 0.06 after the last that is allowed, and that change is added. A saddle whose first forces reach 0.15 eV/Å (rms) is also tested by a step off it, if any step is left. HSE06 takes its own such steps after the semilocal functional's, from that one's geometry and force constants wherever it has settled the cell.", "The values leave out spin–orbit coupling."], "caution": "Some of these results are doubtful; see the notes after them.", "values": {"barrier_eV": 2.24, "path_crosses_the_crystal": "along a", "hops_calculated_in_DFT": [{"between": "two Bi sites", "length_Å": 4.06, "direction": "along a", "saddle_above_the_lowest_form_eV": 2.24}, {"between": "two Bi sites", "length_Å": 3.82, "saddle_above_the_lowest_form_eV": 2.26}], "neighbours_of_the_moving_ion": {"at_the_limiting_saddle": "5 O at 2.17 to 2.52 Å and 4 Au at 3.15 to 3.66 Å", "nearest_other_atom_there": "O at 3.20 Å", "nearest_O_when_it_is_on_its_lattice_site": "4 at 2.29 to 2.37 Å"}, "size_correction_in_the_barrier_eV": -0.16, "by_the_learned_potential_alone": {"barrier_eV": 2.18, "energies_along_the_limiting_hop_without_size_correction_eV": [0.0, 0.0, 0.0, 0.02, 0.01, 0.01, 0.09, 0.0, 0.04, 0.07, 0.06, 0.01, 0.05, 0.1, 0.16, 0.29, 0.55, 0.94, 1.12, 1.15, 1.28, 1.43, 1.69, 1.94, 2.25, 2.34, 2.24, 1.84, 1.05, 0.49, 0.19, 0.28, 0.3, 0.05, 0.05, 0.06, 0.0], "limiting_hop_bows_by_Å": 0.4}}, "structure": {"cell": {"a": 4.057, "b": 13.06, "c": 5.599}, "sites": [["Bi", "4d", 0.2044, 0.0765, 0.25], ["Au", "4d", 0.4119, 0.8293, 0.25], ["O", "4c", 0.3461, 0.25, 0], ["O", "8e", 0.2299, 0.5732, 0.5109]], "relaxed_in": "r²SCAN", "starting_structure": "a guess, made by putting other elements into another crystal's structure, and relaxing or resizing it with learned potentials"}, "ground_state": {"method": "r²SCAN", "program": "dft", "energy_above_hull_meV_per_atom": 5, "magnetic_order": "none"}, "notes_on_the_results": {"notes": ["The supercell has 80 atoms and repeats every 9.9 Å, with the crystal's lattice held. The vacancy is made by removing Bi³⁺, against a uniform background charge, so no polaron goes with it. A real vacancy may take a lower charge than that. The lattice is r²SCAN's, and HSE06's own could give another barrier. The potential has no notion of charge, so its own energies may be those of another charge.", "The path passes a resting place that DFT didn't calculate, and that the potential, on a structure that it alone relaxed, puts within 0.19 eV of the lowest form. If DFT had it lower than that form, the barrier would be higher by the difference.", "In the potential, and before any correction for the cell's size, the limiting hop has a resting place on the way, 2.15 eV below the saddle.", "For comparison, r²SCAN by the DFT code puts the limiting saddle 2.35 eV above the same form of the vacancy, with the same correction for the cell's size, where HSE06 has 2.24.", "On the vacancy as r²SCAN had relaxed it, HSE06 found forces of 0.27 eV/Å (rms), and took 1 step, which moved atoms by up to 0.08 Å. On the saddle as r²SCAN had relaxed it, HSE06 found forces of 0.28 eV/Å (rms), and took 1 step, which moved atoms by up to 0.11 Å.", "Of 5 candidate hops, the potential has a finished band for each. With no correction for the cell's size, it has the limiting hop's top at 2.34 eV. The lowest hops that this calculation left to the potential are one of 4.19 Å, with its top at 2.77 eV; one of 5.33 Å in the bc plane, at 3.77 eV; one of 5.60 Å along c, at 4.58 eV.", "HSE06's barrier was sought only for the easiest path. In the semilocal functional, the easiest path takes 2.28 eV, and joining hops into one network in all three directions takes 3.78 eV, by a calculation that rests partly on structures which only the potential relaxed.", "In the supercell the potential has 2.34 eV for the saddle that limits its own easiest path, and on the same structures, with no atom moved, a second potential, PET-OMat, has 2.46 eV.", "The remaining notes are on the crystal's structure and ground state.", "In our tests on compounds of Rh, Ir, Pd, Pt or Au with oxygen or a halogen, so narrow a gap in r²SCAN was typically 45 to 65% narrower than HSE06's, which may itself be too wide."]}, "run_times": {"this_property": ["HSE06 single point, 9 runs: from 15 s (20 atoms, 18 k-points) to 88 s (79 atoms, 1 k-point, charged cell) on 16 vCPUs (AMD EPYC), summing to 10 min.", "r²SCAN single point, 9 runs: from 11 s (20 atoms, 18 k-points) to 38 s (79 atoms, 1 k-point, charged cell) on 4 vCPUs (AMD EPYC), summing to 4.6 min.", "The learned potential PET-MAD, relaxations and nudged elastic bands for a vacancy's hops, then single points of the smaller cell in PET-OMat (79 atoms, at least 5 paths, minima and saddles relaxed again with 319 atoms): 1.9 h on 16 vCPUs (AMD EPYC).", "The learned potential PET-MAD, finite-difference Hessian to precondition DFT's steps, 3 runs (79 atoms): 62 to 65 s each on 4 vCPUs, summing to 3.2 min.", "Together these used 34 vCPU-hours."]}}